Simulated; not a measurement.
{"formula": "Sc3Ni2Si4", "space_group": "C2/m", "property": "plasma frequency and Fermi velocity", "method": {"name": "r²SCAN", "program": "The DFT code and BoltzTraP2 26.3.1", "known_error": "In our tests on 28 metals, its plasma frequencies missed the measured ones by 13% in the median and were mostly too high, most of all in the magnets Fe and FeSn, at 1.7 and 2.6 times the measured."}, "notes": ["BoltzTraP2 interpolated the bands from 431 irreducible k-points. The sums over the Fermi surface are at 300 K, without spin–orbit coupling. The plasma frequency is Drude's, unscreened. All electrons are taken to have one mean free path λ, which isn't calculated. Correlations that make electrons heavier are left out."], "caution": "The crystal's structure or ground state is in some doubt; see the notes after the results.", "structure": {"cell": {"a": 9.91, "b": 3.899, "c": 7.517, "beta": 106.74}, "sites": [["Sc", "2a", 0, 0, 0], ["Sc", "4i", 0.3774, 0, 0.3062], ["Ni", "4i", 0.3099, 0, 0.6349], ["Si", "4i", 0.087, 0, 0.4068], ["Si", "4i", 0.2844, 0, 0.9262]], "relaxed_in": "r²SCAN", "starting_structure": "a calculated one from the Alexandria database"}, "values": {"plasma_frequency_eV": 2.98, "rms_fermi_velocity_1e5_m_per_s": 3.73, "resistivity_times_mean_free_path_1e-16_ohm_m2": 21.8, "lowest_plasma_frequency_eV": 2.08, "highest_plasma_frequency_eV": 3.4, "resistivity_times_mean_free_path_along_best_axis_1e-16_ohm_m2": 16.9, "resistivity_times_mean_free_path_along_worst_axis_1e-16_ohm_m2": 39.9}, "ground_state": {"method": "r²SCAN", "program": "dft", "energy_above_hull_meV_per_atom": 24, "magnetic_order": "none"}, "notes_on_the_results": {"notes": ["The plasma frequency is 3.40 eV at 6° from a, 3.28 along b and 2.08 at 6° from the normal to the ab plane, with a root mean square of 2.98. On their own k-mesh, these sums have 0.38 states per eV and atom at the Fermi level.", "The resistivity times λ is 16.9 × 10⁻¹⁶ Ω m² at 7° from a, 18.6 along b and 39.9 at 7° from the normal to the ab plane, with a harmonic mean of 21.8.", "The remaining notes are on the crystal's structure and ground state.", "The crystal lies 24 meV per atom above another structure of this formula, one from the Materials Project in space group Pnma."]}, "run_times": {"this_property": ["r²SCAN single point with band energies, 3 runs (9 atoms, 384 k-points): from 11 s (bands at 163 k-points) to 19 s (bands at 320 k-points) on 16 vCPUs, summing to 41 s.", "BoltzTraP2, band interpolation and Boltzmann transport, 2 runs (9 atoms, 6 bands): 3 s (163 irreducible k-points) and 4 s (431 irreducible k-points) on 4 vCPUs (AMD EPYC).", "Together these used 11 vCPU-minutes."]}}